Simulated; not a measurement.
{"formula": "Mg4Rh3Ag", "space_group": "R-3m", "property": "orbital make-up of the electronic states", "method": {"name": "r²SCAN, with Löwdin's projections of the states", "program": "our DFT code", "known_error": "In our tests on 61 crystals, our DFT code and VASP agreed within 0.05 eV on a centre and 1 point on a share nine times in ten, but another choice of orbitals often changes a share by 10 to 60% of itself, and typically moves a centre by 0.1 eV, or by 0.3 for an early metal's d and 0.7 for a metal's p."}, "notes": ["Our DFT code projects the states on free atoms' orbitals, made orthogonal by Löwdin's method, and our own script averages over energy, so counts and shares are approximate.", "A shell's centre is the mean energy of the middle 80% of its filled states, over all its element's atoms, and its marks are the means around their 10% and 90% points. Its count includes its share of the bonds, so a formally empty shell has one too.", "Energies are from the Fermi level, and states are counted down to −12 eV. A shell may have gaps between its marks, so its centre is a mean and needn't be a level. Weight in a distant band can pull a mark far out, and the centre too.", "Densities of states are of both spins, and are converged to about 5%, except beside narrow peaks and in dips. Those at the Fermi level are averaged over about 0.1 eV, so beside a steep edge they take in its tail.", "The rest of the states lies in shells that aren't named, such as most elements' outer s, or in no orbital, as between the atoms. Most metals' empty p shells aren't projected on, so their neighbours' counts and shares take in part of that weight."], "values": {"filled_shells": {"Rh 4d": {"electrons_per_atom": 8.9, "centre_eV": -1.76, "lower_mark_eV": -3.2, "upper_mark_eV": -0.7}, "Ag 4d": {"electrons_per_atom": 9.9, "centre_eV": -5.39, "lower_mark_eV": -5.7, "upper_mark_eV": -4.3}}, "states_at_the_fermi_level_per_eV_per_atom": 0.37, "mean_states_per_eV_per_atom_in_ranges_from_the_fermi_level": {"−1.5 to 0 eV": 1.12, "−0.3 to 0 eV": 0.48, "0 to 0.3 eV": 0.24, "0 to 1.5 eV": 0.29}, "shares_at_the_fermi_level_percent": {"Rh 4d": 59, "Ag 4d": 1, "the rest": 39}, "states_at_the_fermi_level_per_eV_per_atom_of_its_element": {"Rh 4d": 0.58, "Ag 4d": 0.043}}, "structure": {"cell": {"a": 4.43, "c": 21.624}, "sites": [["Mg", "6c", 0, 0, 0.121], ["Mg", "6c", 0, 0, 0.3712], ["Rh", "3a", 0, 0, 0], ["Rh", "6c", 0, 0, 0.2473], ["Ag", "3b", 0, 0, 0.5]], "relaxed_in": "r²SCAN", "starting_structure": "a calculated one from the Alexandria database"}, "ground_state": {"method": "r²SCAN", "program": "our DFT code", "energy_above_hull_meV_per_atom": 3, "magnetic_order": "none"}, "notes_on_the_results": {"notes": ["Within 1.5 eV of the Fermi level the density of states, per eV and atom and averaged over about 0.1 eV, is highest (1.86) at −0.85 eV. It stays above half of that from −2.78 to −0.68 eV, which reaches beyond those 1.5 eV. Within 1.5 eV of the Fermi level it is lowest (0.16) at +0.55 eV."]}, "run_times": {"this_property": ["Our DFT code, r²SCAN single point with density of states (8 atoms, 10×10×10 k-mesh, 17×17×17 k-mesh for the density of states): 21 s on 16 vCPUs (AMD EPYC)."]}}